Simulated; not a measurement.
{"formula": "Ti2V2Rh", "space_group": "I4/mmm", "property": "electric field gradients and quadrupole couplings", "method": {"name": "r²SCAN", "program": "dft", "known_error": "In our tests on 74 crystals, none a known magnet or with a U, 83 quadrupole couplings lay typically 10% from the measured ones, but small ones can be far off, and in four salts with nearly degenerate d orbitals Fe's Mössbauer splittings were mostly 1.6 to 3 times too large."}, "notes": ["The gradients are for atoms at rest. Vzz is the tensor's principal value of largest size. A coupling is the size of eQVzz/h, for the isotope's tabulated quadrupole moment Q (Stone, IAEA, INDC(NDS)-0833, 2021).", "The gradients are those of the magnetic state, whose order, uneven filling of the orbitals or slight distortion can give a site a gradient or an asymmetry that the structure's symmetry forbids. Where it makes a site's atoms differ, the largest is given. An NQR line leaves out the hyperfine field of that order, which would split it."], "caution": "Some of these results are doubtful; see the notes after them.", "structure": {"cell": {"a": 3.074, "c": 15.405}, "sites": [["Ti", "4e", 0, 0, 0.3978], ["V", "4e", 0, 0, 0.206], ["Rh", "2a", 0, 0, 0]], "relaxed_in": "r²SCAN", "starting_structure": "a calculated one from the Alexandria database"}, "values": {"sites": {"Ti": {"Vzz_1e21_V_per_m2": -1.21, "asymmetry": 0.55, "isotope": "49Ti", "quadrupole_coupling_size_MHz": 7.25, "highest_NQR_line_MHz": 1.51}, "V": {"Vzz_1e21_V_per_m2": 3.16, "asymmetry": 0.22, "Vzz_axis": "along c", "isotope": "51V", "quadrupole_coupling_size_MHz": 3.97, "highest_NQR_line_MHz": 0.848}, "Rh": {"Vzz_1e21_V_per_m2": -5.43, "asymmetry": 0.18}}}, "ground_state": {"method": "r²SCAN", "program": "dft", "energy_above_hull_meV_per_atom": 0, "magnetic_order": "antiferromagnetic"}, "notes_on_the_results": {"notes": ["By Löwdin's projections, V's d orbitals hold 4.02 electrons, and dxy + dx²−y² − (dxz + dyz)/2 − dz² is +0.04, with z along the axis of Vzz. These counts move charge from anions to cations, so they compare only between sites with like neighbours, and to about 0.03 electron. A positive imbalance makes Vzz more positive, but uneven p orbitals, which aren't counted, often outweigh it.", "At Ti and Rh, a coarser mesh of k-points may change the gradient by up to a quarter, or by 0.04 × 10²¹ V/m² where it is small.", "The remaining notes are on the crystal's structure and ground state.", "DFT often gives a metal weak moments that the real one lacks, so this one's may not be real.", "In its magnetic order, a distortion strains the crystal by up to 0.7%, which is averaged out in the structure that is given."]}, "run_times": {"this_property": ["r²SCAN single point with electric field gradients, 2 runs (10 atoms, spin-polarised): 80 s (1,350 k-points) and 1.8 min (2,688 k-points) on 16 vCPUs (AMD EPYC).", "r²SCAN single point (10 atoms, 800 k-points, spin-polarised): 51 s on 16 vCPUs (AMD EPYC).", "Together these used 63 vCPU-minutes."]}}